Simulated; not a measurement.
{"formula": "CuMg14CoO16", "space_group": "Pmmm", "property": "lattice thermal conductivity", "of": {"temperature_K": 300}, "method": {"name": "harmonic phonons by finite displacements in r²SCAN+U", "program": "Our DFT code for the forces and phonopy 4.13 for the interpolation, with our own scripts for the force constants and sums", "known_error": "In our tests of r²SCAN, 11 of 136 crystals with a measured structure had an imaginary mode, and in 7 crystals whose lowest mode was at 20i to 73i cm⁻¹, VASP's lay within 9 cm⁻¹ of it."}, "notes": ["Its magnetic state has less symmetry than its space group, as has any distortion that comes with it, which can split modes, and where it makes two kinds of one named point, the softer is listed.", "Wavevectors q are in the reciprocal axes of the conventional cell.", "The remaining notes are on the crystal's structure and ground state.", "r²SCAN binds monovalent Cu in oxides too weakly against divalent Cu and the metal, by about 0.1 eV for each Cu atom in our test against measurement. So it makes Cu₂O unstable against CuO and Cu, though the real one is stable.", "r²SCAN+U can choose the wrong magnetic order, or give one to a crystal that really has none.", "With a U, an order of the d orbitals can distort a crystal far more than it really does."], "caution": "Some of these results are doubtful; see the notes after them.", "structure": {"cell": {"a": 4.202, "b": 8.358, "c": 8.5}, "sites": [["Cu", "1a", 0, 0, 0], ["Mg", "1c", 0, 0, 0.5], ["Mg", "1e", 0, 0.5, 0], ["Mg", "2o", 0.5, 0.2477, 0], ["Mg", "2p", 0.5, 0.2498, 0.5], ["Mg", "2s", 0.5, 0, 0.2513], ["Mg", "2t", 0.5, 0.5, 0.2499], ["Mg", "4u", 0, 0.2479, 0.2511], ["Co", "1g", 0, 0.5, 0.5], ["O", "1b", 0.5, 0, 0], ["O", "1d", 0.5, 0, 0.5], ["O", "1f", 0.5, 0.5, 0], ["O", "1h", 0.5, 0.5, 0.5], ["O", "2m", 0, 0.2439, 0], ["O", "2n", 0, 0.2501, 0.5], ["O", "2q", 0, 0, 0.2606], ["O", "2r", 0, 0.5, 0.2437], ["O", "4v", 0.5, 0.2502, 0.2495]], "relaxed_in": "r²SCAN+U (U = 2.3 eV on Co)", "starting_structure": "a calculated one from the Materials Project"}, "values": {"conductivity_W_per_m_K": null}, "ground_state": {"method": "r²SCAN+U", "program": "our DFT code", "energy_above_hull_meV_per_atom": 17, "magnetic_order": "antiferromagnetic"}, "notes_on_the_results": {"notes": ["No conductivity was calculated, since the Boltzmann equation needs every phonon to be real.", "There are imaginary modes at 4 of the 8 wavevectors that were calculated. The lowest calculated mode is 268i cm⁻¹ at q = (1/2, 1/2, 0). It has 92% of its kinetic energy on O. O moves furthest. So the crystal, as calculated, would distort at 0 K.", "Its d or f orbitals are ordered, and how its modes split depends on which of their states the search found.", "The remaining notes are on the crystal's structure and ground state.", "The crystal's relaxation began in space group P4/mmm with 32 atoms in the primitive cell, and didn't keep that symmetry.", "Against the structure on which the magnetic orders were first compared, the lowest one's relaxation strains the crystal by up to 1.0% and shifts atoms by up to 0.07 Å.", "The crystal has moments on Cu, which has no U, and in our tests on such compounds the gap in r²SCAN+U was typically a third of HSE06's."]}, "run_times": {"this_property": ["Our DFT code, r²SCAN+U single point, 865 runs (spin-polarised): from 76 s (64 atoms, 96 k-points) to 19 min (128 atoms, 48 k-points) on 16 vCPUs, summing to 85 h.", "Our DFT code, PBEsol+U single point, 2 runs (64 atoms, 3×3×3 k-mesh, spin-polarised): 30 to 37 s each on 16 vCPUs (AMD EPYC).", "Our DFT code, PBEsol+U search for the lowest filling of the orbitals (64 atoms, 8 k-points, spin-polarised, light settings): 6.8 min on 16 vCPUs (Intel Xeon).", "Our DFT code, PBEsol+U relaxation, 2 runs (64 atoms, spin-polarised): 1.7 min (3×3×3 k-mesh, 9 steps) and 3.2 min (72 k-points, 2 steps) on 16 vCPUs.", "Our DFT code, PBEsol+U single point with band energies, 3 runs (64 atoms, 72 k-points, spin-polarised): from 3.0 min (bands at 106 k-points) to 4.5 min (bands at 66 k-points) on 16 vCPUs, summing to 11 min.", "Our DFT code, PBEsol+U DFPT permittivity and Born charges with their ground state (64 atoms, 48 k-points, 4×4×4 k-mesh for the field's response in a reduced basis, spin-polarised): 30 min on 32 vCPUs (Intel Xeon).", "phonopy, phonon spectrum and thermal properties from given force constants (32 atoms): 72 s on 4 vCPUs (Intel Xeon).", "phonopy, phonon density of states from given force constants (32 atoms): 24 s on 4 vCPUs (Intel Xeon).", "Together these used 1383 vCPU-hours."]}}